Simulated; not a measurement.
{"formula": "HgZn3Se4", "space_group": "Pmn2_1", "property": "large polarons", "method": {"name": "r²SCAN+rVV10, by Fröhlich's model and Feynman's solution of it, from the band masses, the Born charges and the vibrations at Γ, with the response to a field in r²SCAN", "program": "dft", "known_error": "In our tests on six simple semiconductors and halides, the electrons' coupling lay within 20% of the value that follows from measurements in five (listed by Devreese, arXiv:cond-mat/0004497) and was half of it in CuCl (whose measured phonon we took from memory), and holes, edges of d or f bands and compounds of Pb, Bi or Po weren't tested."}, "notes": ["Spin–orbit coupling is left out. Where an edge is made of the levels of Hg or Se, other than s levels, it can change that carrier's mass severalfold, and the other values change with the mass.", "Masses are in electron masses, at the polar phonons' energy from each band edge, and α is the Fröhlich coupling. The model leaves out short-range forces, which can trap a carrier whatever its α.", "The remaining notes are on the crystal's structure and ground state.", "Without spin–orbit coupling, a narrow gap in r²SCAN+rVV10 of a compound of Sb, Te, Hg or Tl can be too wide as well as too narrow."], "caution": "Some of these results are doubtful; see the notes after them.", "structure": {"cell": {"a": 8.127, "b": 7.031, "c": 6.69}, "sites": [["Hg", "2a", 0, 0.1651, 0], ["Zn", "2a", 0, 0.8261, 0.4948], ["Zn", "4b", 0.2495, 0.3357, 0.4927], ["Se", "2a", 0, 0.161, 0.3953], ["Se", "2a", 0, 0.8109, 0.86], ["Se", "4b", 0.2364, 0.6579, 0.3583]], "relaxed_in": "r²SCAN+rVV10", "starting_structure": "a calculated one from the Alexandria database"}, "values": {"electron_frohlich_coupling": 0.398, "electron_polaron_binding_meV": 9.1, "electron_polaron_mass_m_e": 0.11, "hole_frohlich_coupling": 0.952, "hole_polaron_binding_meV": 22, "hole_polaron_mass_m_e": 0.72, "mean_longitudinal_polar_phonon_meV": 23}, "ground_state": {"method": "r²SCAN+rVV10", "program": "dft", "energy_above_hull_meV_per_atom": 15, "magnetic_order": "none"}, "notes_on_the_results": {"notes": ["ε∞ is 7.17 and ε₀ is 11.3, and 1/ε∞ − 1/ε₀, as a mean over directions, is 0.0506. The longitudinal polar modes that screen most lie between 7 and 30 meV. One mean stands for them only roughly.", "Electrons, at Γ: the conductivity mass is 0.099, and α uses ⟨√m⟩² = 0.097. Summed over the polar modes, α is 0.40, and with a mean phonon of 23 meV the length √(ħ/2mω) is 41.4 Å. The polaron is bound by 9.1 meV, and its mass is 0.11.", "Holes, at Γ: the conductivity mass is 0.56, and α uses ⟨√m⟩² = 0.56, over 2 bands. Summed over the polar modes, α is 0.95, and with a mean phonon of 23 meV the length √(ħ/2mω) is 17.3 Å. The polaron is bound by 22.1 meV, and its mass is 0.72. With the band's anisotropy, the coupling adds to the polaron's mass, to first order, as α = 1.33 would in a round band. By direction and band, the masses run from about 0.094 to 1.4 or more, so one mass stands for them only roughly.", "Each band within 0.12 eV of an edge is calculated out to 0.4 Å⁻¹ from it, and interpolated smoothly between the calculated directions. The conductivity mass is from the carriers' mean squared speed in those bands, by Boltzmann's weights. Their kT is set to two fifths of the phonons' energy, so that a parabolic band's current would be carried at that energy.", "For the coupling and the range of masses, a band is taken as a parabola in each direction, which understates α and the polaron's mass where it flattens further out. Where it doesn't reach the phonons' energy, the parabola is fitted where it comes nearest to that, and is rough. In the coupling, a split-off band counts by its Boltzmann factor at 300 K, or is left out if it's over 0.04 eV away and flat in some direction. A polaron's mass is the conductivity mass times the factor that Feynman's whole solution gives for the ellipsoid that best fits its band.", "With so narrow a calculated gap, ε∞ and a light band's mass can be far off, and the polarons' values with them."]}, "run_times": {"this_property": ["r²SCAN+rVV10 finite-difference Γ-point phonons with their ground state (16 atoms, 72 k-points): 5.4 min on 16 vCPUs (AMD EPYC).", "r²SCAN DFPT permittivity and Born charges with their ground state (16 atoms, 72 k-points, 294-point k-mesh for the density and further k-points of its own for the field's response): 3.8 min on 16 vCPUs (AMD EPYC).", "r²SCAN+rVV10 single point with band energies (16 atoms, 36 k-points, bands at 56 k-points): 22 s on 16 vCPUs (AMD EPYC).", "Together these used 2.5 vCPU-hours."]}}